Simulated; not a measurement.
{"formula": "La5B2N6", "space_group": "C2/m", "property": "surface energy and work function", "of": {"face": "(0 1 0)", "termination": "La5B2N6, with La5B2N6 at 1.85 Å beneath it as cut"}, "method": {"name": "r²SCAN on a slab", "program": "dft", "known_error": "In our r²SCAN tests, work functions were 0.2 eV too low on average and up to 0.7 (37 faces of 16 crystals), and five elements' mean surface energies within 21% of measurement; compounds' are untested."}, "notes": ["The surface stress is rough: in our test on one face of a metal, it went from 0.8 to 1.9 N/m with the mesh and the thickness.", "The slab is bare and stoichiometric. A learned potential (PET-OMat) chose its cut and starting positions, from which r²SCAN relaxed it. A reconstruction may have been missed, and no other thickness was tried."], "values": {"surface_energy_J_per_m2": 1.16, "work_function_eV": 2.54, "tensile_surface_stress_averaged_over_directions_N_per_m": 0.2, "outer_atoms_move_out_from_slab_middle_A": {"La": {"least": -0.12, "greatest": 0.01}, "N": {"least": -0.5, "greatest": -0.04}, "B": 0.13}}, "structure": {"cell": {"a": 12.561, "b": 3.699, "c": 9.051, "beta": 105.55}, "sites": [["La", "2a", 0, 0, 0], ["La", "4i", 0.3083, 0, 0.1816], ["La", "4i", 0.3751, 0, 0.6257], ["B", "4i", 0.0546, 0, 0.5888], ["N", "4i", 0.0258, 0, 0.7363], ["N", "4i", 0.1707, 0, 0.5824], ["N", "4i", 0.3438, 0, 0.922]], "relaxed_in": "r²SCAN", "starting_structure": "a measured one from the Crystallography Open Database", "slab": {"atoms": 78, "thickness_A": 11.1, "surface_cell": {"a": 9.05, "b": 12.56, "gamma": 74.5}}}, "ground_state": {"method": "r²SCAN", "program": "dft", "energy_above_hull_meV_per_atom": 0, "magnetic_order": "none"}, "notes_on_the_results": {"notes": ["The cut breaks 23.7 La–La (3.70 to 3.83 Å) and 21.9 La–N (2.59 to 2.78 Å) bonds per nm², besides 11.0 La–B (2.96 to 3.00 Å) contacts, for the two new faces together."]}, "run_times": {"this_property": ["The learned potential PET-OMat, first guess at the structure, which DFT may not use (13 atoms): 8 s on 4 vCPUs (Intel Xeon).", "The learned potential PET-OMat, screening and relaxations of candidate slabs, 3 runs (at most 112 atoms): from 52 s (1 face) to 6.0 min (17 faces) on 16 vCPUs, summing to 8.0 min.", "r²SCAN relaxation in a fixed cell, 3 runs (cell with vacuum): from 73 s (26 atoms, 60 k-points, 6 steps) to 2.8 min (78 atoms, 12 k-points, 8 steps) on 16 vCPUs (AMD EPYC), summing to 5.8 min.", "r²SCAN relaxation in a fixed cell (52 atoms, 30 k-points, cell with vacuum, 7 steps): 8 s on one H100 GPU.", "r²SCAN single point, 7 runs: from 34 s (13 atoms, 1,080 k-points) to 2.5 min (78 atoms, 30 k-points, cell with vacuum) on 16 vCPUs, summing to 10 min.", "r²SCAN single point (52 atoms, 72 k-points, cell with vacuum): 7 s on one H100 GPU.", "Together these used 6.4 vCPU-hours and 15 s of an H100.", "These runs were for 4 cuts of its faces together."]}}